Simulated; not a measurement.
{"formula": "Ba2IrAuGe", "space_group": "P4/nmm", "property": "plasma frequency and Fermi velocity", "method": {"name": "r²SCAN", "program": "The DFT code and BoltzTraP2 26.3.1", "known_error": "In our tests on 28 metals, its plasma frequencies missed the measured ones by 13% in the median and were mostly too high, most of all in the magnets Fe and FeSn, at 1.7 and 2.6 times the measured."}, "notes": ["BoltzTraP2 interpolated the bands from 180 irreducible k-points. The sums over the Fermi surface are at 300 K, without spin–orbit coupling. The plasma frequency is Drude's, unscreened. All electrons are taken to have one mean free path λ, which isn't calculated. Correlations that make electrons heavier are left out."], "structure": {"origin_choice": 2, "cell": {"a": 4.364, "c": 16.338}, "sites": [["Ba", "2c", 0.25, 0.25, 0.1679], ["Ba", "2c", 0.25, 0.25, 0.5927], ["Ir", "2a", 0.75, 0.25, 0], ["Au", "2c", 0.25, 0.25, 0.3794], ["Ge", "2c", 0.25, 0.25, 0.9242]], "relaxed_in": "r²SCAN", "starting_structure": "a calculated one from the Alexandria database"}, "values": {"plasma_frequency_eV": 1.83, "rms_fermi_velocity_1e5_m_per_s": 2.34, "resistivity_times_mean_free_path_1e-16_ohm_m2": 39.5}, "ground_state": {"method": "r²SCAN", "program": "dft", "energy_above_hull_meV_per_atom": 64, "magnetic_order": "none"}, "notes_on_the_results": {"notes": ["On their own k-mesh, these sums have 0.73 states per eV and atom at the Fermi level.", "The resistivity times λ is 41.5 × 10⁻¹⁶ Ω m² in the ab plane and 36.0 along c, with a harmonic mean of 39.5."]}, "run_times": {"this_property": ["r²SCAN single point with band energies (10 atoms, 243 k-points, bands at 40 k-points): 26 s on 4 vCPUs (AMD EPYC).", "r²SCAN single point with band energies, 4 runs (10 atoms, 243 k-points): from 10 s (bands at 84 k-points) to 26 s (bands at 320 k-points) on 16 vCPUs (AMD EPYC), summing to 70 s.", "BoltzTraP2, band interpolation and Boltzmann transport, 3 runs (10 atoms, 6 bands): from 2 s (40 irreducible k-points) to 2 s (180 irreducible k-points) on 4 vCPUs, summing to 6 s.", "Together these used 21 vCPU-minutes."]}}